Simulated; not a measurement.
{"formula": "K2AgCu3F12", "space_group": "Cm", "property": "orbital make-up of the electronic states", "method": {"name": "r²SCAN, with Löwdin's projections of the states", "program": "our DFT code", "known_error": "In our tests on 61 crystals, our DFT code and VASP agreed within 0.05 eV on a centre and 1 point on a share nine times in ten, but another choice of orbitals often changes a share by 10 to 60% of itself, and typically moves a centre by 0.1 eV, or by 0.3 for an early metal's d and 0.7 for a metal's p."}, "notes": ["Our DFT code projects the states on free atoms' orbitals, made orthogonal by Löwdin's method, and our own script averages over energy, so counts and shares are approximate.", "A shell's centre is the mean energy of the middle 80% of its filled states, over all its element's atoms, and its marks are the means around their 10% and 90% points. Its count includes its share of the bonds, so a formally empty shell has one too.", "What a shell has below the lowest energy that is counted, as in the 2s bands of N, O and F, is left out, so its count can be short.", "Energies are from the Fermi level, and states are counted down to −12 eV, or −17 for K 3p. A shell may have gaps between its marks, so its centre is a mean and needn't be a level. Weight in a distant band can pull a mark far out, and the centre too.", "Densities of states are of both spins, and are converged to about 5%, except beside narrow peaks and in dips. Those at the Fermi level are averaged over about 0.1 eV, so beside a steep edge they take in its tail.", "The empty d shell of K isn't projected on, though those of Ca, Sr and Ba are. So the other atoms' figures take in part of that weight, and can read up to about a fifth higher than they would beside one of those three.", "The rest of the states lies in shells that aren't named, such as most elements' outer s, or in no orbital, as between the atoms. Most metals' empty p shells aren't projected on, so their neighbours' counts and shares take in part of that weight.", "The remaining notes are on the crystal's structure and ground state.", "Without a U, r²SCAN can turn an insulating oxide or halide with moments into a metal.", "r²SCAN can give a metal moments that are too large, or that the real one lacks, and can choose the wrong order."], "values": {"filled_shells": {"K 3p": {"electrons_per_atom": 6.0, "centre_eV": -11.78, "lower_mark_eV": -11.9, "upper_mark_eV": -11.7}, "Ag 4d": {"electrons_per_atom": 9.3, "centre_eV": -3.2, "lower_mark_eV": -5.7, "upper_mark_eV": -1.5}, "Cu 3d": {"electrons_per_atom": 8.8, "centre_eV": -3.94, "lower_mark_eV": -6.4, "upper_mark_eV": -1.8}, "F 2p": {"electrons_per_atom": 5.7, "centre_eV": -3.89, "lower_mark_eV": -6.2, "upper_mark_eV": -2.0}}, "states_at_the_fermi_level_per_eV_per_atom": 0.22, "mean_states_per_eV_per_atom_in_ranges_from_the_fermi_level": {"−1.5 to 0 eV": 0.18, "−0.3 to 0 eV": 0.1, "0 to 0.3 eV": 0.36, "0 to 1.5 eV": 0.22}, "shares_at_the_fermi_level_percent": {"Cu 3d": 63, "F 2p": 32, "Ag 4d": 2, "the rest": 3}, "states_at_the_fermi_level_per_eV_per_atom_of_its_element": {"Ag 4d": 0.068, "Cu 3d": 0.84, "F 2p": 0.11}}, "structure": {"cell": {"a": 11.723, "b": 7.315, "c": 7.195, "beta": 124.19}, "sites": [["K", "2a", 0, 0, 0], ["K", "2a", 0.2115, 0, 0.7061], ["Ag", "2a", 0.6035, 0, 0.3535], ["Cu", "2a", 0.6052, 0, 0.8498], ["Cu", "4b", 0.355, 0.25, 0.3493], ["F", "2a", 0.2883, 0, 0.2986], ["F", "2a", 0.4676, 0, 0.8981], ["F", "2a", 0.7427, 0, 0.8004], ["F", "2a", 0.9225, 0, 0.4015], ["F", "4b", 0.0191, 0.3055, 0.6299], ["F", "4b", 0.1911, 0.3044, 0.0671], ["F", "4b", 0.2563, 0.2952, 0.4833], ["F", "4b", 0.4517, 0.2073, 0.2105]], "relaxed_in": "r²SCAN", "starting_structure": "a calculated one from the Alexandria database"}, "ground_state": {"method": "r²SCAN", "program": "our DFT code", "energy_above_hull_meV_per_atom": 8, "magnetic_order": "antiferromagnetic"}, "notes_on_the_results": {"notes": ["Within 1.5 eV of the Fermi level the density of states, per eV and atom and averaged over about 0.1 eV, is highest (0.61) at −1.30 eV. Within 1.5 eV of the Fermi level it is lowest (0.000) at the upper end of that range.", "The remaining notes are on the crystal's structure and ground state.", "The crystal's relaxation began in space group R-3m with 18 atoms in the primitive cell, and didn't keep that symmetry.", "The ground state's Fermi level lies about 0.5 eV above a gap of about 0.5 eV, with 2 electrons between them for every 36 atoms."]}, "run_times": {"this_property": ["Our DFT code, r²SCAN single point with density of states (36 atoms, 144 k-points, 726-point k-mesh for the density of states, spin-polarised): 12 min on 16 vCPUs (Intel Xeon)."]}}